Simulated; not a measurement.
{"formula": "Ca2Mg4Zn3", "space_group": "C2/m", "property": "orbital make-up of the electronic states", "method": {"name": "r²SCAN, with Löwdin's projections of the states", "program": "our DFT code", "known_error": "In our tests on 61 crystals, our DFT code and VASP agreed within 0.05 eV on a centre and 1 point on a share nine times in ten, but another choice of orbitals often changes a share by 10 to 60% of itself, and typically moves a centre by 0.1 eV, or by 0.3 for an early metal's d and 0.7 for a metal's p."}, "notes": ["Our DFT code projects the states on free atoms' orbitals, made orthogonal by Löwdin's method, and our own script averages over energy, so counts and shares are approximate.", "A shell's centre is the mean energy of the middle 80% of its filled states, over all its element's atoms, and its marks are the means around their 10% and 90% points. Its count includes its share of the bonds, so a formally empty shell has one too.", "In our tests against measurement (in arXiv:1505.05245 and arXiv:2007.11150), r²SCAN put the d states of Zn and Cd 1.6 to 3.2 eV too high.", "Energies are from the Fermi level, and states are counted down to −17 eV. A shell may have gaps between its marks, so its centre is a mean and needn't be a level. Weight in a distant band can pull a mark far out, and the centre too.", "Densities of states are of both spins, and are converged to about 5%, except beside narrow peaks and in dips. Those at the Fermi level are averaged over about 0.1 eV, so beside a steep edge they take in its tail.", "The empty d shell of Ca is projected on for the shares, and not for the counts.", "The d shell of Ca is wide enough to take in part of the neighbours' states, so its weight at the Fermi level can be too high."], "caution": "Some of these results are doubtful; see the notes after them.", "values": {"filled_shells": {"Zn 3d": {"electrons_per_atom": 10.0, "centre_eV": -7.47, "lower_mark_eV": -7.8, "upper_mark_eV": -7.1}}, "states_at_the_fermi_level_per_eV_per_atom": 0.38, "mean_states_per_eV_per_atom_in_ranges_from_the_fermi_level": {"−1.5 to 0 eV": 0.41, "−0.3 to 0 eV": 0.36, "0 to 0.3 eV": 0.43, "0 to 1.5 eV": 0.53}, "shares_at_the_fermi_level_percent": {"Ca 3d": 32, "the rest": 67}, "states_at_the_fermi_level_per_eV_per_atom_of_its_element": {"Ca 3d": 0.55, "Zn 3d": 0.005}}, "structure": {"cell": {"a": 14.244, "b": 4.908, "c": 6.803, "beta": 119.43}, "sites": [["Ca", "4i", 0.3401, 0, 0.7125], ["Mg", "4i", 0.178, 0, 0.9513], ["Mg", "4i", 0.4166, 0, 0.2798], ["Zn", "2a", 0, 0, 0], ["Zn", "4i", 0.0661, 0, 0.4233]], "relaxed_in": "r²SCAN", "starting_structure": "a calculated one from the Alexandria database"}, "ground_state": {"method": "r²SCAN", "program": "our DFT code", "energy_above_hull_meV_per_atom": 101, "magnetic_order": "none"}, "notes_on_the_results": {"notes": ["Within 1.5 eV of the Fermi level the density of states, per eV and atom and averaged over about 0.1 eV, is highest (0.71) at the upper end of that range. Within 1.5 eV of the Fermi level it is lowest (0.35) at −0.40 eV.", "The rest of the states lies in shells that aren't named, such as most elements' outer s, or in no orbital, as between the atoms. At the Fermi level it is so large that the named shells are a poor description. Most metals' empty p shells aren't projected on, so their neighbours' counts and shares take in part of that weight."]}, "run_times": {"this_property": ["Our DFT code, r²SCAN single point with density of states, 2 runs (9 atoms, 384 k-points, 2,475-point k-mesh for the density of states): 46 to 71 s each on 16 vCPUs (Intel Xeon).", "Of these, the runs added for the analysis of the shells (methods run: r²SCAN) used 12 vCPU-minutes.", "Of these, the runs added for the analysis of the Fermi level (methods run: r²SCAN) used 19 vCPU-minutes.", "A calculation may also rest on runs that weren't added for it."]}}